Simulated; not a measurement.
{"formula": "LaOCl", "space_group": "P4/nmm", "property": "relaxed structure and ground state", "method": {"name": "LDA", "program": "dft", "in_general": "The crystal is relaxed with density functional theory in a plane-wave PAW code, using LDA, the local density approximation, with spin. DFT starts from a learned potential's guess (PET-MAD or PET-OMat) where that lies near the starting structure, and from the starting structure too where the guess goes far. A few collinear magnetic orders are tried wherever a moment survives, and the relaxation keeps the starting symmetry unless such an order lowers it. All this is at 0 K, for perfectly ordered crystals, without zero-point energy, spin–orbit coupling, a Hubbard U or long-range dispersion forces.", "caveats": ["Its PAW files were made for PBE, and in tests two programs' LDA formation energies typically differed by 0.01 eV per atom, and by 0.02 in oxides."]}, "structure": {"origin_choice": 2, "cell": {"a": 4.034, "c": 6.759}, "sites": [["La", "2c", 0.25, 0.25, 0.1782], ["O", "2a", 0.75, 0.25, 0], ["Cl", "2c", 0.25, 0.25, 0.6303]], "relaxed_in": "LDA", "starting_structure": "a measured one from the Crystallography Open Database", "before_relaxation": {"space_group": "P4/nmm", "origin_choice": 2, "cell": {"a": 4.12, "c": 6.883}, "sites": [["La", "2c", 0.25, 0.25, 0.1756], ["O", "2a", 0.75, 0.25, 0], ["Cl", "2c", 0.25, 0.25, 0.6299]]}}, "values": {"volume_Å3_per_atom": 18.33, "density_g_per_cm3": 5.75, "formation_energy_eV_per_atom": -3.477, "band_gap_eV": 3.8, "least_direct_gap_eV": 3.8, "magnetic_order": "none"}, "measured": ["Measured at 293 K: a = 4.120 Å and c = 6.883 Å (Maslen et al., Acta Crystallographica B, 1996; COD 2101549). The relaxed volume is 5.9% smaller. In the measured cell, the relaxed fractional coordinates put every atom within 0.02 Å of its measured place."], "notes_on_the_results": {"notes": ["Relaxed LaOCl: space group P4/nmm, 6 atoms in the primitive cell, 18.33 Å³ per atom, 5.75 g/cm³", "Neighbours: La has 4 O at 2.35 Å and 5 Cl (1 at 3.06 and 4 at 3.13 Å) [1 more Cl at 3.70 Å]. O has 4 La at 2.35 Å. Cl has 5 La (1 at 3.06 and 4 at 3.13 Å). The shortest La–La distance is 3.73 Å.", "Formation energy: −3.477 eV per atom, from double hcp La (space group P6_3/mmc), O₂ molecules and Cl₂ molecules.", "Magnetism: no moments survive from a start with parallel spins.", "Band gap (LDA): 3.80 eV, direct, at Γ."]}, "run_times": {"this_calculation": ["LDA single point, 2 runs (6 atoms): 3 s (96 k-points, spin-polarised) and 5 s (384 k-points) on 4 vCPUs (AMD EPYC).", "LDA relaxation (6 atoms, 96 k-points, 5 steps): 5 s on 4 vCPUs (AMD EPYC).", "LDA single point with band energies, 3 runs (6 atoms, 96 k-points): from 3 s (bands at 16 k-points) to 4 s (bands at 78 k-points) on 4 vCPUs (AMD EPYC), summing to 10 s.", "Together these used 92 vCPU-seconds."]}}